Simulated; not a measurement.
{"material": "amorphous Ge₁₂Si₈Te₈₀", "nominal_atomic_percent": {"Ge": 12.0, "Si": 8.0, "Te": 80.0}, "how_its_cells_were_made": "A learned potential (a NEP) cooled 6 melts of about 100 atoms (starting temperature 1200 K) at 0.7 K/ps, under 0.3 GPa, and another, PET-MAD, annealed them. VASP, in r²SCAN+rVV10 without spin, then relaxed each glass's atoms and volume at 0 K. The melts were cooled under a load, which was chosen to bring six trial glasses near their measured densities. So fast a quench leaves more disorder than a real glass has, and the composition may really crystallise or unmix.", "cell": "Number 2 of 6. One cell's values scatter about the glass's.", "atoms_in_the_cell": {"Ge": 12, "Si": 8, "Te": 80}, "structure": {"method": "A learned potential's quench, last relaxed in r²SCAN+rVV10 by our DFT code.", "cubic_cell_side_angstrom": 15.219, "positions_angstrom": {"Ge": [[7.92, 13.46, 3.27], [13.34, 14.02, 9.36], [13.76, 8.07, 11.82], [9.66, 1.56, 12.53], [4.65, 7.59, 5.84], [5.5, 4.83, 3.46], [14.12, 10.67, 9.63], [1.29, 0.34, 0.85], [11.42, 12.73, 10.34], [1.53, 8.06, 13.84], [11.97, 15.2, 6.03], [9.31, 4.59, 9.88]], "Si": [[13.44, 1.64, 3.52], [1.89, 15.16, 9.77], [1.73, 4.82, 11.39], [8.2, 7.19, 7.54], [10.02, 13.27, 0.21], [4.43, 12.6, 2.66], [2.34, 12.67, 14.74], [3.38, 1.51, 10.75]], "Te": [[6.0, 5.96, 7.37], [6.19, 11.12, 11.28], [14.97, 9.93, 14.37], [8.71, 7.12, 10.01], [7.59, 0.82, 14.12], [2.84, 2.96, 12.79], [2.61, 9.02, 11.62], [2.34, 6.57, 5.31], [12.92, 8.0, 0.49], [1.61, 0.29, 7.27], [7.95, 9.67, 12.9], [10.05, 14.6, 2.32], [0.33, 3.19, 10.0], [14.14, 7.56, 6.04], [11.0, 9.16, 6.24], [3.39, 13.41, 6.47], [14.04, 5.55, 1.06], [14.57, 10.41, 4.76], [10.68, 12.93, 6.09], [5.89, 7.44, 3.49], [7.92, 13.31, 14.03], [3.62, 13.22, 9.89], [3.31, 6.47, 10.35], [12.87, 6.48, 9.86], [10.12, 10.83, 0.79], [1.4, 11.64, 12.62], [13.22, 5.34, 3.82], [10.5, 3.63, 14.28], [12.14, 13.94, 14.23], [2.22, 1.08, 3.14], [11.29, 2.16, 4.73], [5.63, 1.36, 5.34], [0.51, 3.64, 7.28], [11.44, 10.2, 9.53], [2.06, 13.1, 3.71], [8.93, 3.61, 7.49], [4.1, 11.19, 0.54], [13.29, 4.92, 6.93], [6.08, 1.22, 8.05], [15.04, 14.81, 11.2], [5.39, 11.18, 4.43], [5.18, 4.07, 0.98], [3.26, 15.0, 14.44], [9.23, 14.19, 10.07], [0.14, 5.95, 13.05], [4.48, 9.44, 7.71], [2.07, 10.83, 7.47], [4.3, 3.1, 9.01], [11.67, 4.2, 10.91], [2.96, 7.6, 0.78], [8.85, 2.93, 1.28], [8.39, 7.06, 0.63], [12.42, 1.01, 8.37], [5.78, 8.25, 13.96], [0.08, 3.37, 3.69], [7.79, 10.91, 2.68], [12.69, 1.52, 1.08], [7.48, 3.28, 4.28], [14.98, 2.07, 14.86], [7.74, 3.14, 11.34], [2.56, 4.9, 0.99], [7.74, 12.03, 9.24], [11.16, 8.57, 3.53], [11.66, 7.5, 13.28], [14.26, 12.46, 7.5], [8.14, 13.92, 5.87], [5.2, 15.0, 11.38], [11.82, 11.68, 12.65], [9.57, 5.29, 2.46], [3.6, 4.1, 5.13], [8.32, 5.37, 13.48], [1.7, 10.21, 3.38], [5.49, 5.88, 12.68], [8.23, 9.51, 6.59], [5.8, 14.67, 2.23], [14.08, 14.67, 4.57], [0.28, 13.11, 0.97], [0.11, 8.55, 8.46], [12.46, 10.9, 2.72], [10.06, 5.89, 6.36]]}}, "density": {"method": "The volume that VASP's r²SCAN+rVV10 gave after the learned potential's quench.", "known_error": "It was about 4% under the measured density in 32 chalcogenide glasses and films.", "g_per_cm3": 5.33}, "thermal_conductivity": {"method": "Calculated by the harmonic theory of Allen and Feldman, in r²SCAN+rVV10 without spin, by our plane-wave PAW DFT code. That relaxed the cell's atoms again at its volume, to 0.003 eV/Å, and found its force constants by perturbation theory, at 300 eV and Γ. They were interpolated to 4×4×4 wavevectors. The long-ranged forces of the Born charges are left out in this cell, where the filled and empty levels at that k-point, which may be a defect's, lie within 0.5 eV, and the levels there are smeared by 0.05 eV. A mode's diffusivity sums its couplings to the others by the heat flux, and we gave that sum's delta function a Gaussian's standard deviation of 0.27 meV, which is four spacings of the lower half of the modes. The modes have Bose–Einstein statistics, and the structure is frozen at every temperature. Anharmonicity, the long free paths of sound waves, any electrons' heat and a film's interfaces are left out.", "known_error": "It usually reads low, and it failed its check on changes. For about 35 chalcogenide glasses and films at room temperature, it gave a median of about 0.75 of the measured value, and 0.6 to 1.15 for eight in ten. Most bulk selenides read about 0.7, as did Ge₂Sb₂Te₅, the best-measured film, while one laboratory's films and two Te-rich glasses mostly read high. It followed the changes among bulk Ge–Ga–Se glasses, but among like tellurides it did worse than assuming none. Other temperatures are unchecked, and many such glasses soften or crystallise below 600 K.", "at_300_k_w_per_m_k": 0.118, "along_x_y_and_z_at_300_k_w_per_m_k": [0.118, 0.11, 0.126], "by_temperature_w_per_m_k": {"100 K": 0.113, "150 K": 0.116, "200 K": 0.117, "250 K": 0.118, "300 K": 0.118, "400 K": 0.119, "500 K": 0.119, "600 K": 0.119}}, "run_times": ["r²SCAN+rVV10 relaxation, perturbation theory and Allen–Feldman sums in our DFT code (100 atoms): 3,846 s on 16 vCPUs (AMD EPYC)."]}